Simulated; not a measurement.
{"formula": "Sr4Fe3IrO12", "space_group": "P4/m", "property": "refractive index and optical absorption", "method": {"name": "r²SCAN+U by independent particles, moved to HSE06's gap, without excitons, local fields, phonons or spin–orbit coupling", "program": "dft", "known_error": "We have no test on magnets, and in our tests on 54 other crystals with direct gaps over 1.2 eV, it missed the refractive index measured below the gap by 3% on average."}, "notes": ["Spin–orbit coupling, which is left out, may change the gap and this spectrum.", "The onsets share the error of HSE06's gap. In our tests on 44 magnetic insulators of 3d metals, HSE06 missed the measured gap, mostly an edge of absorption, by 0.7 eV on average, and was usually too wide.", "Coordinates of k are in the reciprocal axes of the conventional cell.", "The remaining notes are on the crystal's structure and ground state.", "The magnetic orders were compared without spin–orbit coupling, which is strong on Ir, and can change which is lowest.", "r²SCAN+U can choose the wrong magnetic order, or give one to a crystal that really has none."], "caution": "Some of these results are doubtful; see the notes after them.", "values": {"refractive_index_at_long_wavelengths": 2.77, "electronic_permittivity": 7.65, "refractive_index_at_589_nm": 2.91, "refractive_index_at_589_nm_by_polarisation": {"across c": 3.08, "along c": 2.63}, "birefringence_at_long_wavelengths": 0.258, "birefringence_at_589_nm": 0.445, "abbe_number": null, "onset_of_direct_absorption_at_1_per_μm_eV": 1.59, "onset_above_band_gap_eV": 0.43, "onset_of_direct_absorption_at_10_per_μm_eV": 1.76, "direct_absorption_at_589_nm_per_μm": 29, "efficiency_of_an_ideal_solar_cell_0.5_μm_thick_by_direct_absorption_percent": 20.4}, "structure": {"cell": {"a": 5.465, "c": 8.012}, "sites": [["Sr", "4i", 0, 0.5, 0.2353], ["Fe", "1a", 0, 0, 0], ["Fe", "1b", 0, 0, 0.5], ["Fe", "1c", 0.5, 0.5, 0], ["Ir", "1d", 0.5, 0.5, 0.5], ["O", "2g", 0, 0, 0.2491], ["O", "2h", 0.5, 0.5, 0.2609], ["O", "4j", 0.2504, 0.2654, 0], ["O", "4k", 0.2029, 0.69, 0.5]], "relaxed_in": "r²SCAN+U (U = 2.5 eV on Fe)", "starting_structure": "a guess, made by putting other elements into another crystal's structure, and relaxing or resizing it with learned potentials"}, "ground_state": {"method": "r²SCAN+U", "program": "dft", "energy_above_hull_meV_per_atom": 0, "magnetic_order": "ferrimagnetic"}, "notes_on_the_results": {"notes": ["Every transition is moved up by 0.86 eV, which makes the least direct gap 1.51 eV, as in HSE06. The band gap in HSE06 is 1.16 eV, and without phonons nothing is absorbed between the two. The calculated cell is nearly 2 copies of a smaller one, whose bands it folds together, so the least direct gap here may be an indirect gap of that smaller cell.", "The transition across r²SCAN+U's least direct gap, at a point near k = (0.41, 0.47, 0) in this cell's folded zone, is forbidden or nearly so: its Kane energy 2|p|²/m is under 0.01 eV. The first transition at that point whose mean Kane energy is 1 eV or more lies 1.28 eV higher.", "Some polarisation reaches 1 per μm at 1.57 eV, and at 1.70 eV all of them do, a spread of 0.13 eV. By axis, it is first reached at 1.57 eV across c and 1.70 eV along c.", "Up to 9 eV, the mean ε₂, smoothed by 0.1 eV, has peaks of 8.3 at 2.0 eV, 6.9 at 3.7 eV, 2.8 at 5.8 eV and 3.5 at 7.2 eV.", "Light of 589 nm lies above the direct gap, so the index there is the real part of a complex one, which we haven't tested and which can change fast with the wavelength. The mean index doesn't rise from 656 nm to 486, where it is 3.54 and 2.67, so it has no Abbe number.", "Sunlight (AM1.5G) offers 42.1 mA/cm² above the band gap of 1.16 eV, of which a film 500 nm thick on a mirror, with no reflection at its front, absorbs 26.1 by direct transitions. With only the radiative loss of a perfect absorber with that gap, a film's efficiency would be 20.4%. That is as uncertain as the absorption near the edge.", "The shift exceeds the gap that it corrects, so the strength of the absorption near the edge is uncertain. Where that absorption is strong, the index is uncertain too, even at long wavelengths. In a magnet one shift for all transitions is crude, and those within an ion's own shell, which colour many such crystals, are missing. If p, d or f levels of Ir form a band edge, spin–orbit coupling mixes them, which can brighten a weak or forbidden transition, though not one that parity forbids, and can shrink the spread between polarisations.", "HSE06 can hold up moments and open a false gap in a compound of a 4d or 5d metal that is really a metal, as many ruthenates and molybdates are.", "The remaining notes are on the crystal's structure and ground state.", "The crystal has moments on Ir, which has no U, and in our tests on such compounds the gap in r²SCAN+U was typically a third of HSE06's."]}, "run_times": {"this_property": ["HSE06 single point with band energies (20 atoms, 32 k-points, bands at 4 k-points, spin-polarised): 38 s on 16 vCPUs (AMD EPYC).", "r²SCAN+U single point with independent-particle optics (20 atoms, 192 k-points, 48-point k-mesh for the optics, 187 bands, k·p interpolation between the k-points, spin-polarised): 57 s on 16 vCPUs (AMD EPYC).", "r²SCAN+U single point with independent-particle optics (20 atoms, 192 k-points, 1 k-point for the optics, 66 empty bands, spin-polarised): 33 s on 16 vCPUs (AMD EPYC).", "Together these used 34 vCPU-minutes."]}}